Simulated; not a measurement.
{"formula": "Ni2IrZn", "space_group": "Cmmm", "property": "electric field gradients and quadrupole couplings", "method": {"name": "r²SCAN", "program": "our DFT code", "known_error": "These runs use our DFT code's usual PAW data, as the ground state did."}, "notes": ["The gradients are for atoms at rest. Vzz is the tensor's principal value of largest size. A coupling is the size of eQVzz/h, for the isotope's tabulated quadrupole moment Q (Stone, IAEA, INDC(NDS)-0833, 2021).", "Spin–orbit coupling is left out, which can move the gradients at and beside Ir. In our tests it moved some heavy elements' by next to nothing, and Bi's in Bi₂Se₃ by over half.", "The gradients are those of the magnetic state, whose order, uneven filling of the orbitals or slight distortion can give a site a gradient or an asymmetry that the structure's symmetry forbids. Where it makes a site's atoms differ, the largest is given. An NQR line leaves out the hyperfine field of that order, which would split it."], "caution": "Some of these results are doubtful; see the notes after them.", "structure": {"cell": {"a": 5.166, "b": 7.145, "c": 2.617}, "sites": [["Ni", "4e", 0.25, 0.25, 0], ["Ir", "2c", 0.5, 0, 0.5], ["Zn", "2d", 0, 0, 0.5]], "relaxed_in": "r²SCAN", "starting_structure": "a calculated one from the Alexandria database"}, "values": {"sites": {"Ni": {"Vzz_1e21_V_per_m2": -2.05, "asymmetry": 0.66, "isotope": "61Ni", "quadrupole_coupling_size_MHz": 8.05, "highest_NQR_line_MHz": 4.31}, "Ir": {"Vzz_1e21_V_per_m2": 1.63, "asymmetry": 0.67, "Vzz_axis": "along c (towards a neighbouring Ir)", "isotope": "191Ir", "quadrupole_coupling_size_MHz": 32.2, "highest_NQR_line_MHz": 17.3}, "Zn": {"Vzz_1e21_V_per_m2": -4.31, "asymmetry": 0.94, "isotope": "67Zn", "quadrupole_coupling_size_MHz": 12.7, "highest_NQR_line_MHz": 3.4}}}, "ground_state": {"method": "r²SCAN", "program": "our DFT code", "energy_above_hull_meV_per_atom": 9, "magnetic_order": "antiferromagnetic", "kind_of_order_is_decided_in_this_method": false}, "notes_on_the_results": {"notes": ["At Ir, a coarser mesh of k-points changes the gradient by 8%.", "By Löwdin's projections in our DFT code, Ir's d orbitals hold 8.14 electrons, and dxy + dx²−y² − (dxz + dyz)/2 − dz² is +0.26, with z along the axis of Vzz. These counts move charge from anions to cations, so they compare only between sites with like neighbours, and to about 0.03 electron. A positive imbalance makes Vzz more positive, but uneven p orbitals, which aren't counted, often outweigh it.", "The gradient at Ir is less sure than the known error says.", "The gradient at Ni is less sure than the known error says. In our repeats of gradients over 0.3 × 10²¹ V/m² that passed our other checks, our DFT code's and VASP's sizes differed by over a quarter at 17 of 48 sites of Ni, against 4% of the sites of most other elements.", "At Ni and Zn, a coarser mesh of k-points may change the gradient by up to a quarter, or by 0.04 × 10²¹ V/m² where it is small.", "Where the asymmetry is near 1, Vzz's sign and axis say little.", "The remaining notes are on the crystal's structure and ground state.", "The magnetic order is undecided, since the lowest states are too close to rank with confidence. DFT often gives a metal weak moments that the real one lacks, so this one's may not be real."]}, "run_times": {"this_property": ["Our DFT code, r²SCAN single point with electric field gradients (8 atoms, 4,096 k-points, spin-polarised): 3.8 min on 16 vCPUs (Intel Xeon).", "Our DFT code, r²SCAN single point with electric field gradients on a coarser k-mesh as a check (8 atoms, 1,944 k-points, spin-polarised): 90 s on 16 vCPUs (Intel Xeon).", "Our DFT code, r²SCAN single point (8 atoms, 2,366 k-points, spin-polarised): 51 s on 16 vCPUs (AMD EPYC).", "Together these used 99 vCPU-minutes."]}}